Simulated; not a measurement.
{"formula": "Zr4ZnC3", "space_group": "P6_3/mmc", "property": "optical response and colour of a metal", "method": {"name": "r²SCAN", "program": "dft", "known_error": "In our tests on 21 metals, its reflectance near 633 nm missed the measured one by 4 percentage points in the median, but by 19 to 28 in copper, TiN and AuAl₂, and in an earlier test by 38 in VN."}, "notes": ["The spectrum is that of independent particles, without local fields or spin–orbit coupling. The free electrons' damping isn't calculated, but taken as 0.1 eV. The transitions between bands are smeared by 0.1 eV, and their lifetimes, which would smooth peaks and dips, are left out.", "A reflectance is a flat surface's at normal incidence, and the colour is that of its mirror reflection in daylight. They and ε are means over polarisations. The film is free-standing and has that mean ε, and the sunlight is AM1.5G. The sphere is far smaller than the wavelength, and a value for a range is a mean over photon energy. The dip is the lowest clear local minimum from 390 to 750 nm, and its place is only rough.", "The lowest plasmon is taken as the first energy at which ε₁ rises through zero with an ε₂ under 2, or under 5 if that zero is sharp. The strongest peak of energy loss can lie far higher. Over 8 eV ε₁ often grazes zero, so the plasmon can be many eV wide, and another zero could have counted. Its energy hasn't been tested against measurement."], "values": {"unscreened_plasma_energy_of_free_electrons_eV": 3.02, "least_unscreened_plasma_energy_over_polarisations_eV": 1.85, "polarisation_of_plasmon_and_onset": "across c", "lowest_plasmon_eV": 16.34, "interband_onset_eV": null, "reflectance_percent": {"450 nm": 43, "550 nm": 40, "633 nm": 36, "650 nm": 37}, "permittivity_at_633_nm": {"ε1": 3.8, "ε2": 9.8}, "dip_in_reflectance": {"wavelength_nm": 600, "reflectance_percent": 35}, "interband_ε2": {"0.5 eV": 57, "0.75 eV": 37, "1 eV": 37, "1.25 eV": 29, "1.5 eV": 12, "2 eV": 9.6, "3 eV": 14, "5 eV": 8.0}, "colour_CIELAB": {"L*": 69, "a*": -4, "b*": -4, "C*": 6}, "sunlight_absorbed_by_an_opaque_piece_percent": 49, "daylight_through_a_10_nm_film_percent": 36, "width_of_hyperbolic_range_eV": 0.0, "absorption_of_a_small_sphere_in_water_um2_per_um3": {"400 to 700 nm": 14, "700 to 1350 nm": 8.1}, "mean_interband_ε2_from_800_to_2500_nm": 34}, "structure": {"cell": {"a": 3.34, "c": 25.065}, "sites": [["Zr", "4e", 0, 0, 0.158], ["Zr", "4f", "1/3", "2/3", 0.0525], ["Zn", "2c", "1/3", "2/3", 0.25], ["C", "2a", 0, 0, 0], ["C", "4f", "1/3", "2/3", 0.6112]], "relaxed_in": "r²SCAN", "starting_structure": "a calculated one from the Open Quantum Materials Database"}, "ground_state": {"method": "r²SCAN", "program": "dft", "energy_above_hull_meV_per_atom": 51, "magnetic_order": "none"}, "notes_on_the_results": {"notes": ["The free electrons' plasma energy is 3.02 eV (3.5 across c and 1.8 along c). The plasmon is given for light polarised across c, where the crystal conducts best. That polarisation's ε₁ first rises through zero at 0.94 eV, but with an ε₂ of 37 that is too damped to count as a plasmon. The lowest zero that is sharp, or has little loss, is the plasmon at 16.34 eV.", "Up to 8 eV, the mean ε₂ of the transitions between bands has local peaks of 14 at 2.9 eV and 8.7 at 4.7 eV. For light polarised across c, the ε₂ of the transitions between bands is already over 1 at 0.3 eV, the lowest energy that is looked at, so no onset is given. A clear window, in which it stays under 1 just above the plasmon, is looked for only where the plasmon lies under 5 eV.", "At 633 nm, depending on the polarisation, it reflects 34% across c and 41% along c, a contrast of 7 points.", "Between 0.5 and 5 eV, a small sphere of it in water absorbs with its most prominent peak at 3.88 eV, where its cross-section for each volume is 47 μm² per μm³ and ε is −1.8 + 6.9i for the polarisation that absorbs most. The sphere's plasmon needs ε₁ near −3.5 and a small ε₂.", "From 0.3 eV, the lowest energy that is looked at, to 0.94 eV, ε₁ is negative for one polarisation and positive for another, and that is the widest of several such stretches. But to count as hyperbolic it has to be larger in size than ε₂ in both, and no such range is 0.05 eV wide. Within that stretch it comes nearest at 0.30 eV, where ε is −57 + 88i across c and 32 + 65i along c."]}, "run_times": {"this_property": ["r²SCAN single point with independent-particle optics (16 atoms, 338 k-points, 188 bands, k·p interpolation between the k-points): 2.1 min on 4 vCPUs (AMD EPYC)."]}}